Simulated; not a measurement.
{"material": "amorphous SiO₂/largely crystalline HfO₂ with an oxide layer of 75% Li and 25% Ga", "family": "dipole layers between amorphous silica and largely crystalline hafnia", "design": {"dopant": "Li", "codopant": "Ga", "share": 25}, "added_cations_1e14_per_cm2": {"Ga": 1.81, "Li": 5.44}, "method": "Learned potentials made this structure. NEP89 quenched the two films, and PET-MAD relaxed them, and then, with every mass set to 25 u, melted the middle of the stack at 5000 K, held it at 3200 K for 4.5 ps, cooled it to 1400 K in 9 ps and then to 100 K, and relaxed it. r²SCAN at 500 eV (PAW, Γ point, dipole correction) then relaxed it for up to 12 steps, towards 0.12 eV/Å. Atoms tagged 0 stayed where the potentials put them, and those tagged 2 moved as one body. The undoped stacks' and crystalline oxides' values were calculated beforehand in the DFT code, with the same PAW files. A threshold shift is the vacuum step of a blank, which is the same stack with a layer of HfO₂, less this stack's.", "check_against_measurements": "This method missed its check: for six elements, differences between mean shifts were 0.32 V off, where 0.25 was allowed and predicting no change gives 0.44. That supports a large change's direction, and not its size. The other quantities are unchecked. No measured shift was compared for Ga. No measured shift was compared for Li.", "limits": "There is no silicon channel, gate metal or fixed charge, and the layer was put at the interface by hand. The potentials have no explicit long-range electrostatics. PET-MAD's energies favour large dipoles more than r²SCAN's do, so it probably exaggerates differences between layers. The slab's free faces can set its gap. The melt's height is fixed by an assumed volume for each oxide, which the added thickness mostly repeats.", "note": "This is one small glass. Its step scatters from glass to glass by 0.6 to 1.2 V, depending on the layer, so only the mean of many is a prediction. A state's shares are as the DFT code divides it among the atoms, and another division would give other shares.", "zero_of_the_shifts": "The blank only adds HfO₂ to HfO₂, which should shift nothing, yet its vacuum step lies 0.26 ± 0.05 V from that of the stack with no layer, for an unknown cause. So the zero of these shifts is unsure by about that much, and those from the blank were mostly more negative than the measured ones.", "threshold_shift_of_all_cells_V": {"mean": -0.715, "standard_error": 0.075, "cells": 126, "mean_from_the_stack_with_no_layer": -0.449}, "r2SCAN": {"vacuum_step_hafnia_less_silica_eV": -1.174, "slab_gap_eV": 4.328, "highest_filled_state_shares": {"O": 0.94, "Si": 0.0, "Hf": 0.03, "Li": 0.02, "Ga": 0.0}, "lowest_empty_state_shares": {"O": 0.42, "Si": 0.0, "Hf": 0.56, "Li": 0.02, "Ga": 0.0}, "threshold_shift_V": 0.206, "largest_force_left_eV_per_angstrom": 0.11, "dopants": {"Ga": {"effective_coordination_number": 3.85, "oxygen_bond_angstrom": 1.851, "share_of_its_oxygens_on_Si": 0.38, "share_of_its_oxygens_on_Hf": 0.62}, "Li": {"effective_coordination_number": 3.01, "oxygen_bond_angstrom": 1.994, "share_of_its_oxygens_on_Si": 0.44, "share_of_its_oxygens_on_Hf": 0.78}}, "Si_O_Si_bridges": 41, "oxygens_on_one_Si": 14, "O_O_bonds": 0}, "structure_from_the_learned_potentials": {"cell_angstrom": [10.5, 10.5, 28.0], "elements": "O O O Si O O Si O O Si Si Si O O Si Si O Si O Si O Si Si Si O O Si O Si O O O Si Si O O Si O O Si O O Si O O O O O O O O O O Si O Si Si O O Si O O O O O O O O Si O O O O Hf Hf O O O O O O O O Hf Hf O O Hf O O O Hf O O O O Hf Hf O O O O Hf O Hf O O O Hf O Hf Hf O O O O O Hf Hf Hf O O O Hf Hf O O Hf O Hf O O O Hf O Hf O O O O Hf O Hf O Li Li O Li O O O O Li Ga O Li Li Ga", "tags": "01101111001111000100001000001101110101111011110100001100111001111000101021211221222121121211111111222211122221221211122112212211122222112112221111111111111111", "positions_angstrom": [[9.99, 1.163, 5.444], [3.089, 0.905, 11.614], [2.485, 7.774, 16.932], [6.334, 0.602, 7.234], [10.457, 8.381, 9.368], [9.83, 5.084, 12.148], [9.497, 3.899, 11.062], [9.051, 6.683, 10.517], [8.33, 4.993, 7.937], [7.31, 4.896, 9.201], [1.03, 2.976, 8.865], [4.165, 8.816, 9.766], [7.032, 0.862, 11.309], [0.123, 3.813, 9.891], [10.016, 8.405, 7.825], [2.273, 7.023, 7.054], [2.165, 5.665, 6.156], [7.56, 7.241, 10.811], [5.89, 4.426, 8.52], [10.462, 2.546, 6.233], [2.137, 4.033, 8.225], [7.879, 7.685, 6.011], [3.534, 4.03, 12.183], [8.198, 4.75, 6.32], [9.816, 9.944, 7.324], [5.176, 10.099, 6.682], [4.969, 8.501, 6.904], [7.59, 0.715, 6.216], [3.149, 0.262, 13.117], [6.755, 6.325, 9.758], [8.616, 7.689, 7.448], [4.771, 3.008, 12.124], [4.925, 6.795, 15.808], [10.471, 7.405, 10.657], [2.608, 6.528, 8.579], [8.01, 4.01, 10.373], [9.007, 10.452, 5.999], [6.472, 0.436, 17.144], [3.428, 4.966, 10.829], [6.734, 10.187, 10.214], [10.473, 8.227, 12.039], [3.49, 7.952, 6.46], [3.044, 4.699, 14.872], [7.6, 8.842, 10.522], [0.785, 10.448, 10.949], [2.243, 9.344, 12.894], [8.546, 9.016, 5.247], [9.721, 2.662, 12.083], [6.987, 0.029, 8.599], [0.841, 7.789, 7.103], [8.214, 6.169, 5.477], [1.482, 3.083, 5.872], [3.721, 7.545, 10.704], [0.683, 9.624, 12.355], [6.249, 7.796, 6.166], [5.566, 3.624, 7.121], [2.767, 6.294, 10.17], [1.466, 5.21, 14.929], [1.938, 1.798, 9.474], [2.477, 4.132, 6.641], [10.492, 2.224, 7.816], [4.732, 0.278, 13.479], [5.2, 9.761, 10.552], [2.891, 9.787, 9.464], [3.843, 5.06, 13.484], [5.664, 2.043, 7.434], [4.088, 3.887, 6.493], [4.992, 8.235, 8.493], [2.183, 0.485, 10.341], [6.736, 4.058, 6.073], [1.264, 6.449, 10.726], [9.41, 3.754, 5.89], [3.637, 0.455, 20.739], [0.923, 0.338, 18.764], [2.225, 5.712, 21.224], [2.03, 3.563, 12.626], [4.735, 9.539, 18.61], [8.846, 2.213, 22.704], [8.848, 9.209, 22.705], [2.483, 6.003, 18.9], [1.11, 0.462, 20.939], [6.361, 3.963, 20.939], [0.788, 9.213, 22.751], [7.773, 5.98, 13.918], [10.142, 0.461, 22.331], [1.593, 0.959, 16.933], [7.498, 9.213, 19.147], [2.226, 9.212, 21.224], [7.203, 1.89, 19.156], [8.847, 5.713, 22.706], [3.744, 5.588, 16.064], [0.496, 0.512, 15.149], [10.287, 6.85, 17.314], [10.233, 0.009, 13.302], [9.845, 1.811, 18.658], [6.915, 1.782, 14.139], [3.603, 7.903, 18.559], [8.361, 2.501, 15.318], [8.889, 7.456, 20.746], [3.596, 9.21, 22.697], [8.89, 0.457, 20.748], [0.787, 2.213, 22.752], [5.396, 0.863, 18.786], [4.318, 7.83, 14.755], [2.46, 2.693, 17.371], [6.362, 0.464, 20.938], [3.636, 3.959, 20.741], [1.108, 3.962, 20.936], [4.889, 7.462, 22.326], [0.821, 4.08, 17.663], [7.477, 9.213, 21.232], [2.224, 2.213, 21.224], [6.993, 6.882, 12.286], [6.035, 2.212, 22.752], [5.18, 7.271, 17.343], [10.362, 2.471, 14.825], [8.268, 3.457, 17.038], [4.889, 0.461, 22.324], [10.142, 3.961, 22.33], [0.257, 3.933, 13.51], [1.998, 2.051, 19.213], [1.111, 7.461, 20.938], [6.362, 7.463, 20.941], [9.413, 3.832, 18.536], [4.889, 3.962, 22.325], [6.036, 5.711, 22.753], [6.264, 6.099, 15.169], [8.839, 7.643, 18.594], [9.094, 0.728, 16.187], [7.476, 2.213, 21.231], [3.594, 2.21, 22.694], [3.596, 5.713, 22.696], [0.789, 5.711, 22.75], [10.141, 7.461, 22.33], [2.284, 0.895, 14.302], [1.574, 6.04, 17.116], [3.638, 7.458, 20.739], [3.06, 3.233, 15.518], [2.143, 9.281, 19.171], [8.886, 3.96, 20.748], [7.476, 5.713, 21.233], [6.036, 9.214, 22.752], [8.363, 0.407, 18.108], [9.939, 9.538, 18.48], [4.881, 3.868, 19.293], [5.832, 0.501, 15.214], [0.573, 9.078, 15.516], [2.53, 8.479, 15.167], [4.338, 2.421, 18.11], [8.312, 5.682, 18.983], [9.186, 7.086, 14.442], [8.128, 8.352, 16.85], [8.931, 1.006, 12.164], [9.645, 8.057, 15.857], [8.635, 4.23, 14.295], [4.567, 7.226, 12.994], [6.299, 8.858, 17.537], [5.828, 1.579, 12.628]]}, "structure_after_r2SCAN": {"cell_angstrom": [10.5, 10.5, 28.0], "elements": "O O O Si O O Si O O Si Si Si O O Si Si O Si O Si O Si Si Si O O Si O Si O O O Si Si O O Si O O Si O O Si O O O O O O O O O O Si O Si Si O O Si O O O O O O O O Si O O O O Hf Hf O O O O O O O O Hf Hf O O Hf O O O Hf O O O O Hf Hf O O O O Hf O Hf O O O Hf O Hf Hf O O O O O Hf Hf Hf O O O Hf Hf O O Hf O Hf O O O Hf O Hf O O O O Hf O Hf O Li Li O Li O O O O Li Ga O Li Li Ga", "tags": "01101111001111000100001000001101110101111011110100001100111001111000101021211221222121121211111111222211122221221211122112212211122222112112221111111111111111", "positions_angstrom": [[9.99, 1.163, 5.444], [3.15, 0.938, 11.564], [2.619, 7.838, 16.853], [6.334, 0.602, 7.234], [10.465, 8.386, 9.366], [9.852, 5.094, 12.128], [9.508, 3.9, 11.056], [9.078, 6.702, 10.535], [8.33, 4.993, 7.937], [7.31, 4.896, 9.201], [1.031, 2.982, 8.858], [4.192, 8.83, 9.767], [7.086, 0.875, 11.281], [0.126, 3.822, 9.876], [10.016, 8.405, 7.825], [2.273, 7.023, 7.054], [2.165, 5.665, 6.156], [7.586, 7.259, 10.798], [5.89, 4.426, 8.52], [10.462, 2.546, 6.233], [2.137, 4.033, 8.225], [7.879, 7.685, 6.011], [3.602, 4.055, 12.129], [8.198, 4.75, 6.32], [9.816, 9.944, 7.324], [5.176, 10.099, 6.682], [4.969, 8.501, 6.904], [7.59, 0.715, 6.216], [3.238, 0.301, 13.066], [6.783, 6.338, 9.747], [8.616, 7.689, 7.448], [4.848, 3.041, 12.068], [5.049, 6.831, 15.733], [10.503, 7.418, 10.662], [2.608, 6.528, 8.579], [8.016, 4.019, 10.374], [9.007, 10.452, 5.999], [6.621, 0.498, 17.075], [3.478, 4.978, 10.771], [6.765, 10.192, 10.209], [10.543, 8.249, 12.037], [3.49, 7.952, 6.46], [3.141, 4.75, 14.799], [7.643, 8.855, 10.499], [0.842, 10.451, 10.925], [2.326, 9.384, 12.858], [8.546, 9.016, 5.247], [9.744, 2.668, 12.07], [6.987, 0.029, 8.599], [0.841, 7.789, 7.103], [8.214, 6.169, 5.477], [1.482, 3.083, 5.872], [3.734, 7.567, 10.703], [0.756, 9.646, 12.342], [6.249, 7.796, 6.166], [5.566, 3.624, 7.121], [2.791, 6.311, 10.164], [1.561, 5.256, 14.855], [1.954, 1.806, 9.44], [2.477, 4.132, 6.641], [10.492, 2.224, 7.816], [4.821, 0.311, 13.416], [5.242, 9.745, 10.566], [2.941, 9.814, 9.434], [3.927, 5.101, 13.408], [5.664, 2.043, 7.434], [4.088, 3.887, 6.493], [4.992, 8.235, 8.493], [2.227, 0.504, 10.31], [6.736, 4.058, 6.073], [1.291, 6.454, 10.727], [9.41, 3.754, 5.89], [3.824, 0.53, 20.669], [1.058, 0.405, 18.723], [2.411, 5.787, 21.154], [2.101, 3.591, 12.575], [4.887, 9.603, 18.533], [9.032, 2.288, 22.633], [9.034, 9.284, 22.634], [2.644, 6.074, 18.822], [1.296, 0.537, 20.868], [6.547, 4.038, 20.869], [0.974, 9.288, 22.68], [7.871, 5.997, 13.863], [10.328, 0.536, 22.26], [1.72, 1.014, 16.881], [7.652, 9.284, 19.077], [2.412, 9.287, 21.154], [7.345, 1.961, 19.083], [9.033, 5.788, 22.636], [3.837, 5.653, 15.985], [0.614, 0.552, 15.117], [10.428, 6.919, 17.244], [10.314, 0.043, 13.282], [9.984, 1.889, 18.594], [7.002, 1.836, 14.089], [3.742, 7.978, 18.475], [8.468, 2.535, 15.264], [9.075, 7.531, 20.676], [3.782, 9.285, 22.627], [9.076, 0.532, 20.677], [0.974, 2.288, 22.681], [5.542, 0.931, 18.719], [4.465, 7.866, 14.665], [2.584, 2.743, 17.31], [6.548, 0.539, 20.868], [3.823, 4.034, 20.67], [1.295, 4.037, 20.866], [5.076, 7.537, 22.255], [0.959, 4.149, 17.59], [7.664, 9.288, 21.161], [2.41, 2.288, 21.153], [7.008, 6.918, 12.27], [6.222, 2.287, 22.682], [5.306, 7.324, 17.261], [10.468, 2.501, 14.762], [8.409, 3.506, 16.974], [5.075, 0.536, 22.254], [10.328, 4.036, 22.26], [0.339, 3.981, 13.482], [2.137, 2.132, 19.148], [1.297, 7.536, 20.867], [6.549, 7.538, 20.87], [9.556, 3.896, 18.455], [5.076, 4.037, 22.254], [6.222, 5.786, 22.682], [6.375, 6.092, 15.118], [8.972, 7.71, 18.513], [9.224, 0.777, 16.127], [7.662, 2.288, 21.16], [3.781, 2.285, 22.624], [3.782, 5.788, 22.625], [0.975, 5.786, 22.68], [10.328, 7.536, 22.259], [2.389, 0.951, 14.25], [1.721, 6.105, 17.047], [3.825, 7.533, 20.669], [3.177, 3.292, 15.452], [2.298, 9.36, 19.099], [9.073, 4.035, 20.677], [7.663, 5.788, 21.162], [6.222, 9.289, 22.681], [8.503, 0.477, 18.042], [10.088, 9.608, 18.393], [5.03, 3.963, 19.181], [5.954, 0.516, 15.154], [0.701, 9.11, 15.433], [2.664, 8.508, 15.058], [4.472, 2.471, 18.038], [8.45, 5.75, 18.927], [9.257, 7.127, 14.386], [8.255, 8.414, 16.776], [8.991, 0.998, 12.132], [9.766, 8.103, 15.782], [8.755, 4.278, 14.293], [4.751, 7.264, 12.906], [6.423, 8.928, 17.444], [5.909, 1.624, 12.592]]}, "run_times": ["melt and quench of 2 cells with the learned potential PET-MAD, 64 runs (158 atoms): 2,067 to 6,569 s each on 4 vCPUs (AMD EPYC, Intel Xeon).", "r²SCAN relaxation, 126 runs (158 atoms): 96 to 869 s each on 16 vCPUs (AMD EPYC, Intel Xeon).", "HSE06 single point, 4 runs (158 atoms): 362 to 880 s each on 16 vCPUs (AMD EPYC, Intel Xeon)."]}